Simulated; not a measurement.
{"formula": "VMoRhPt", "space_group": "Pmmm", "property": "optical response and colour of a metal", "method": {"name": "r²SCAN", "program": "dft", "known_error": "In our tests on 21 metals, its reflectance near 633 nm missed the measured one by 4 percentage points in the median, but by 19 to 28 in copper, TiN and AuAl₂, and in an earlier test by 38 in VN."}, "notes": ["The spectrum is that of independent particles, without local fields or spin–orbit coupling. The free electrons' damping isn't calculated, but taken as 0.1 eV. The transitions between bands are smeared by 0.1 eV, and their lifetimes, which would smooth peaks and dips, are left out.", "A reflectance is a flat surface's at normal incidence, and the colour is that of its mirror reflection in daylight. They and ε are means over polarisations. The film is free-standing and has that mean ε, and the sunlight is AM1.5G. The sphere is far smaller than the wavelength, and a value for a range is a mean over photon energy.", "The lowest plasmon is taken as the first energy at which ε₁ rises through zero with an ε₂ under 2, or under 5 if that zero is sharp. The strongest peak of energy loss can lie far higher. Over 8 eV ε₁ often grazes zero, so the plasmon can be many eV wide, and another zero could have counted. Its energy hasn't been tested against measurement."], "structure": {"cell": {"a": 3.793, "b": 3.848, "c": 3.903}, "sites": [["V", "1a", 0, 0, 0], ["Mo", "1f", 0.5, 0.5, 0], ["Rh", "1g", 0, 0.5, 0.5], ["Pt", "1d", 0.5, 0, 0.5]], "relaxed_in": "r²SCAN", "starting_structure": "a calculated one from the Alexandria database"}, "values": {"unscreened_plasma_energy_of_free_electrons_eV": 6.19, "least_unscreened_plasma_energy_over_polarisations_eV": 6.1, "polarisation_of_plasmon_and_onset": "none, as they are those of the mean ε", "lowest_plasmon_eV": 12.56, "interband_onset_eV": null, "reflectance_percent": {"450 nm": 64, "550 nm": 65, "633 nm": 66, "650 nm": 66}, "permittivity_at_633_nm": {"ε1": -1.5, "ε2": 45}, "interband_ε2": {"0.5 eV": 44, "0.75 eV": 29, "1 eV": 41, "1.25 eV": 48, "1.5 eV": 44, "2 eV": 44, "3 eV": 27, "5 eV": 9.1}, "plasmonic_quality_−ε1/ε2_at_633_nm": 0.03, "colour_CIELAB": {"L*": 85, "a*": 1, "b*": 1, "C*": 1}, "sunlight_absorbed_by_an_opaque_piece_percent": 34, "daylight_through_a_10_nm_film_percent": 10, "width_of_hyperbolic_range_eV": 0.0, "absorption_of_a_small_sphere_in_water_um2_per_um3": {"400 to 700 nm": 7.9, "700 to 1350 nm": 3.1}, "mean_interband_ε2_from_800_to_2500_nm": 40}, "ground_state": {"method": "r²SCAN", "program": "dft", "energy_above_hull_meV_per_atom": 31, "magnetic_order": "none"}, "notes_on_the_results": {"notes": ["The free electrons' plasma energy is 6.19 eV (6.2 along a, 6.1 along b and 6.3 along c). The mean ε₁ first rises through zero at 0.89 eV, but with an ε₂ of 37 that is too damped to count as a plasmon. The lowest zero that is sharp, or has little loss, is the plasmon at 12.56 eV.", "Up to 8 eV, the mean ε₂ of the transitions between bands has a local peak of 48 at 1.2 eV. It is already over 1 at 0.3 eV, the lowest energy that is looked at, so no onset is given. A clear window, in which it stays under 1 just above the plasmon, is looked for only where the plasmon lies under 5 eV.", "At 633 nm, depending on the polarisation, it reflects 68% along a, 68% along b and 62% along c, a contrast of 7 points by the unrounded values.", "The absorption of a small sphere of it in water has no strong, clear peak between 0.5 and 5 eV, but rises to 50 μm² per μm³ by 5 eV. The sphere's plasmon needs ε₁ near −3.5 and a small ε₂.", "From 2.37 eV to 3.07 eV, ε₁ is negative for one polarisation and positive for another, and that is the widest of several such stretches. But to count as hyperbolic it has to be larger in size than ε₂ in both, and no such range is 0.05 eV wide. Within that stretch it comes nearest at 2.79 eV, where ε is −14 + 28i along a, −11 + 31i along b and 1.7 + 24i along c."]}, "run_times": {"this_property": ["r²SCAN single point with independent-particle optics (4 atoms, 1,024 k-points, 71 bands, k·p interpolation between the k-points): 57 s on 4 vCPUs (AMD EPYC)."]}}